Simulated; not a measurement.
{"formula": "Ba2AuZn6Al", "space_group": "C2/m", "property": "plasma frequency and Fermi velocity", "method": {"name": "r²SCAN", "program": "The DFT code and BoltzTraP2 26.3.1", "known_error": "In our tests on 28 metals, its plasma frequencies missed the measured ones by 13% in the median and were mostly too high, most of all in the magnets Fe and FeSn, at 1.7 and 2.6 times the measured."}, "notes": ["BoltzTraP2 interpolated the bands from 1944 irreducible k-points. The sums over the Fermi surface are at 300 K, without spin–orbit coupling. The plasma frequency is Drude's, unscreened. All electrons are taken to have one mean free path λ, which isn't calculated. Correlations that make electrons heavier are left out."], "structure": {"cell": {"a": 12.345, "b": 6.152, "c": 7.725, "beta": 128.5}, "sites": [["Ba", "4i", 0.2361, 0, 0.6398], ["Au", "2a", 0, 0, 0], ["Zn", "4i", 0.249, 0, 0.1366], ["Zn", "8j", 0.0677, 0.271, 0.8341], ["Al", "2d", 0, 0.5, 0.5]], "relaxed_in": "r²SCAN", "starting_structure": "a calculated one from the Alexandria database"}, "values": {"plasma_frequency_eV": 3.08, "rms_fermi_velocity_1e5_m_per_s": 4.46, "resistivity_times_mean_free_path_1e-16_ohm_m2": 24.7, "lowest_plasma_frequency_eV": 2.5, "highest_plasma_frequency_eV": 3.42, "resistivity_times_mean_free_path_along_best_axis_1e-16_ohm_m2": 21.0, "resistivity_times_mean_free_path_along_worst_axis_1e-16_ohm_m2": 35.2}, "ground_state": {"method": "r²SCAN", "program": "dft", "energy_above_hull_meV_per_atom": 103, "magnetic_order": "none"}, "notes_on_the_results": {"notes": ["The plasma frequency is 3.42 eV at 3° from the normal to the bc plane, 3.24 along b and 2.50 at 3° from c, with a root mean square of 3.08. On their own k-mesh, these sums have 0.42 states per eV and atom at the Fermi level.", "The resistivity times λ is 21.0 × 10⁻¹⁶ Ω m² at 2° from the normal to the bc plane, 21.9 along b and 35.2 at 2° from c, with a harmonic mean of 24.7."]}, "run_times": {"this_property": ["r²SCAN single point with band energies, 7 runs (10 atoms, 192 k-points): from 11 s (bands at 95 k-points) to 65 s (bands at 1,944 k-points) on 16 vCPUs, summing to 3.6 min.", "BoltzTraP2, band interpolation and Boltzmann transport, 4 runs (10 atoms, 5 bands): from 2 s (95 irreducible k-points) to 13 s (1,944 irreducible k-points) on 4 vCPUs (AMD EPYC), summing to 22 s.", "Together these used 60 vCPU-minutes."]}}